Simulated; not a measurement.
{"film": "amorphous Y₂O₃", "guest": "Zr", "method": "Plane-wave PAW DFT in our DFT code, at Γ, in fixed periodic cells with one added atom of the guest. Many starts were proposed by a learned potential, and r²SCAN found every structure here, with a cutoff of 330 eV, coarse grids and a held total spin. Energies are single points at those structures, with a free spin and the program's search for lower electronic states, in r²SCAN, r²SCAN+rVV10 and PBEsol at 570 eV, and in HSE06 and DD-PBE0 at 510 eV. (The cutoffs are smooth, and the program's warnings quote their upper ends, 10% higher.) Another method may prefer another site, spin or path than r²SCAN's. DD-PBE0 is PBE0 with 1/ε∞ of exact exchange, here 0.26. A full shell with a wide gap was tested for a magnetic state only in r²SCAN. There is no spin–orbit coupling, and no thermal or zero-point term. A cell's highest filled and lowest empty Kohn–Sham levels are given where they lie at the guest, shifted for its images, which can put them outside the gap.", "cells": "The film is modelled by 6 periodic cells, with no surface, which were chosen from 12 for a low energy and a wide gap. First the learned potential PET-MAD-S 1.6 quenched them from the melt at a median rate of about 600 K/ps, with springs to keep hot anions from pairing. r²SCAN, in an earlier build of our DFT code, then aged each by keeping whichever of over 100 local disturbances lowered it, and r²SCAN+rVV10 relaxed it to zero stress. This record uses 1 of them. Cell 1 is left out, as its film partly crystallised during the searches.", "check_against_measurements": "We found no measured energy of solution or charge level to check these against. Ten ions' bonds in silica, two silicate glasses and As₂Se₃ were a mean of 3.7% from those in X-ray absorption, and mostly too long, which missed our mark of 3%. The measured ions have compensating charges nearby, which these lack, and six are in a glass of another composition.", "known_errors": "Cells scatter by a median 0.14 eV, and in 10 trials another seed's first search moved the stablest energy by a mean of 0.15 eV (each about 6% of a typical one), and at worst by 0.65 eV. In cells four times as large, 9 energies at charge +1 moved by a mean of 0.02 eV (about 1%), 16 at +2 by 0.10 eV (2%), and 10 at higher charges by 0.25 eV (5%), and at worst by 0.53 eV. About a tenth of charged sites have a potential that is centred away from the guest, and can be further off. VASP's r²SCAN, at the same structures, differed from 21 energies of solution by a mean of 0.04 eV (1.5%). A search twice as hard found a site over 0.1 eV lower for 16 of 81 charges, and ended that much higher for 3. Real films have rarer and deeper sites, and other defects, than a few small cells do, and their density may differ.", "film_alone": {"atoms_in_a_cell": {"O": 63, "Y": 42}, "density_g_per_cm3": 5.19, "r²SCAN_permittivity_at_Γ_as_a_median_of_three_cells": {"static": 17.87, "optical": 3.85}, "gap_at_Γ_eV": {"r²SCAN": 4.22, "r²SCAN+rVV10": 4.15, "PBEsol": 3.64, "HSE06": 5.21, "DD-PBE0": 6.03}}, "definitions": "An energy of solution is that of moving one atom from its own crystal (hcp Zr, relaxed in each semilocal method on a dense mesh), or from the vacuum, to the lowest site found in a cell. Any electrons go to or from the middle of that method's gap. A real contact sets another Fermi level, and each eV higher adds the charge × 1 eV, so a negative energy needn't mean that the metal dissolves. A charge is the whole cell's, and needn't be the guest's oxidation state. Its images are corrected by Kumagai and Oba's scheme. Charges from 0 to +4 were tried. A learned potential relaxed over 100 starts in a cell, in its voids and its bonds, and at each charge r²SCAN relaxed the lowest few and some others. In cell 2 r²SCAN also started from low sites found there for Ru and Sn. The guest replaces no atom, so a slow reaction with the film could end lower. A charge has values only if r²SCAN leaves no loose electron, hole or spin in the film in at least half of the cells, though the film's own bonds may take up or give a pair of electrons. A level under 0 or over the gap lies in a band. Two of the film's atoms count as bonded up to 0.33 Å over their covalent radii's sum, unless both are Si, Ge, B or P and they share two or more N, O or C neighbours. A bond is listed as broken or made only if their distance also changes by over 0.5 Å, and a metal's contacts with metals, Si or Ge aren't listed.", "stablest_charge_at_mid-gap": {"r²SCAN": "+4", "r²SCAN+rVV10": "+4", "PBEsol": "+4", "HSE06": "+4", "DD-PBE0": "+4"}, "its_mean_energy_of_solution_eV": {"from_its_crystal": {"r²SCAN": -5.16, "r²SCAN+rVV10": -5.46, "PBEsol": -5.09}, "from_the_free_atom": {"r²SCAN": -10.83, "r²SCAN+rVV10": -11.42, "PBEsol": -11.87, "HSE06": -11.64, "DD-PBE0": -11.82}}, "references'_moments_μB": {"the_free_atom": 4.0}, "mean_charge_levels_over_the_valence_edge_eV": {"r²SCAN": {"+4/+3": 3.03, "+3/+2": 3.44}, "r²SCAN+rVV10": {"+4/+3": 2.99, "+3/+2": 3.42}, "PBEsol": {"+4/+3": 2.78, "+3/+2": 3.01}, "HSE06": {"+4/+3": 3.83, "+3/+2": 4.19}, "DD-PBE0": {"+4/+3": 4.28, "+3/+2": 4.64}}, "methods_agree_on": {"the_stablest_charge": true, "the_sign_from_its_crystal": true, "the_sign_from_the_free_atom": true}, "by_charge": {"+2": {"mean_from_its_crystal_eV": {"r²SCAN": -2.91, "r²SCAN+rVV10": -3.2, "PBEsol": -2.94}, "mean_from_the_free_atom_eV": {"r²SCAN": -8.57, "r²SCAN+rVV10": -9.16, "PBEsol": -9.73, "HSE06": -8.83, "DD-PBE0": -8.93}, "r²SCAN_lowest_sites": {"cell 2": {"from_its_crystal_eV": -2.91, "charge_correction_in_that_eV": 0.29, "film's_bonds_changed": {"broken": {"Y–O": 67}, "made": {"Y–O": 69}}, "neighbours_Å": "O 2.05, O 2.10, O 2.13, O 2.14, O 2.44, O 2.71", "guest's_Bader_charge_e": 1.99, "cell's_moment_μB": 0, "atoms_within_3.6_Å_of_the_guest_xyz": "O -1.44 0.94 -1.11; O -0.96 -1.76 -0.62; O -0.31 -0.78 1.95; O 2.04 -0.62 0.13; O -0.66 1.87 1.42; O 1.54 1.96 -1.06; Y 2.42 -0.01 -2.19; Y -2.56 -0.73 -1.99; Y -1.93 -2.38 1.35; Y 0.56 1.06 3.25; Y 0.70 3.36 0.49; Y -0.10 2.32 -2.59"}}}, "+3": {"mean_from_its_crystal_eV": {"r²SCAN": -4.24, "r²SCAN+rVV10": -4.55, "PBEsol": -4.13}, "mean_from_the_free_atom_eV": {"r²SCAN": -9.9, "r²SCAN+rVV10": -10.5, "PBEsol": -10.92, "HSE06": -10.41, "DD-PBE0": -10.56}, "r²SCAN_lowest_sites": {"cell 2": {"from_its_crystal_eV": -4.24, "charge_correction_in_that_eV": 0.72, "film's_bonds_changed": {"broken": {"Y–O": 67}, "made": {"Y–O": 70}}, "neighbours_Å": "O 2.08, O 2.08, O 2.11, O 2.11, O 2.27, O 2.75", "guest's_Bader_charge_e": 2.3, "cell's_moment_μB": 1.0, "guest's_Hirshfeld_moment_μB": 0.29, "atoms_within_3.6_Å_of_the_guest_xyz": "O -1.35 0.87 -1.32; O -0.31 -0.82 1.89; O -0.90 -1.77 -0.69; O 2.01 -0.63 0.04; O -0.64 1.77 1.27; O 1.57 1.95 -1.15; Y 2.45 -0.01 -2.24; Y -1.92 -2.45 1.27; Y -2.60 -0.82 -1.99; Y 0.59 1.01 3.20; Y 0.74 3.34 0.42"}}}, "+4": {"mean_from_its_crystal_eV": {"r²SCAN": -5.16, "r²SCAN+rVV10": -5.46, "PBEsol": -5.09}, "mean_from_the_free_atom_eV": {"r²SCAN": -10.83, "r²SCAN+rVV10": -11.42, "PBEsol": -11.87, "HSE06": -11.64, "DD-PBE0": -11.82}, "r²SCAN_lowest_sites": {"cell 2": {"from_its_crystal_eV": -5.16, "charge_correction_in_that_eV": 1.32, "film's_bonds_changed": {"broken": {"Y–O": 68}, "made": {"Y–O": 70}}, "neighbours_Å": "O 2.01, O 2.05, O 2.09, O 2.10, O 2.16, O 2.99", "guest's_Bader_charge_e": 2.57, "cell's_moment_μB": 0, "atoms_within_3.6_Å_of_the_guest_xyz": "O -0.33 -0.80 1.81; O 1.96 -0.56 -0.20; O -1.13 0.83 -1.55; O -0.83 -1.75 -0.81; O -0.61 1.76 1.08; O 1.69 2.05 -1.36; Y -1.90 -2.49 1.15; Y 0.67 1.04 3.11; Y -2.55 -0.81 -2.11; Y 0.83 3.37 0.26; Y 2.57 0.11 -2.38"}}}}, "charges_with_no_value": {"0": "In r²SCAN an electron lies in the film, away from the guest, in most or all of the cells.", "+1": "In r²SCAN an electron lies in the film, away from the guest, in most or all of the cells."}, "run_times": ["the guest's starting places, by geometry alone: 6 s on 4 vCPUs (AMD EPYC 9755).", "relaxations with a learned potential, and not DFT, 10 runs (106 atoms): 3 to 18 s each on one shared H100.", "relaxations at each charge, in r²SCAN at the searches' cutoff, in our DFT code (106 atoms): 234 s on one H100.", "relaxations at each charge, in r²SCAN at the searches' cutoff, in our DFT code, 6 runs (106 atoms): 142 to 2,896 s each on 4 vCPUs (AMD EPYC 9755).", "single points in r²SCAN, then r²SCAN+rVV10, then PBEsol, with the search for lower states, in our DFT code, 6 runs (105 to 106 atoms): 120 to 875 s each on 8 vCPUs (AMD EPYC, AMD EPYC 9755).", "single points in HSE06, then DD-PBE0, with the search for lower states, in our DFT code (105 atoms): 14 s on one H200.", "relaxations of the film with the guest taken out, in r²SCAN at the searches' cutoff, in our DFT code (105 atoms): 1,168 s on 4 vCPUs (AMD EPYC 9755).", "single points in r²SCAN, with the search for lower states, in our DFT code (105 atoms): 477 s on 8 vCPUs (AMD EPYC 9755).", "single points in HSE06, then DD-PBE0, with the search for lower states, in our DFT code, 5 runs (106 atoms): 16 to 80 s each on one H100.", "the free atom in r²SCAN, in our DFT code (1 atoms): 1,480 s on 8 vCPUs (AMD EPYC 9755).", "the free atom in r²SCAN+rVV10, in our DFT code (1 atoms): 1,393 s on 8 vCPUs (AMD EPYC 9755).", "the free atom in PBEsol, in our DFT code (1 atoms): 1,204 s on 8 vCPUs (AMD EPYC 9755).", "the free atom in HSE06, in our DFT code (1 atoms): 2,988 s on 8 vCPUs (AMD EPYC 9755).", "the free atom in DD-PBE0, in our DFT code (1 atoms): 1,924 s on 8 vCPUs (AMD EPYC 9755).", "the guest's own crystal, relaxed in r²SCAN, in our DFT code (2 atoms): 22 s on 8 vCPUs (AMD EPYC 9755).", "the guest's own crystal, relaxed in r²SCAN+rVV10, in our DFT code (2 atoms): 23 s on 8 vCPUs (AMD EPYC 9755).", "the guest's own crystal, relaxed in PBEsol, in our DFT code (2 atoms): 19 s on 8 vCPUs (AMD EPYC 9755)."]}